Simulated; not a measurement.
{"formula": "NaBa3TaO6", "space_group": "R-3c", "property": "point defect", "of": {"defect": "O vacancy"}, "method": {"name": "r²SCAN supercell at one k-point, searched from several starting structures in PBEsol, corrected for its size, and set against HSE06's band edges", "program": "VASP 6.6.1, with our DFT code for the band edges and the permittivity, and pydefect 0.10.1 for the correction", "known_error": "Seven anion vacancies' levels were 0.6 eV from measured ones on average; formation energies were 0.5 eV off for Schottky and Frenkel pairs, nearly all in halides, and a like calculation of neutral oxygen vacancies was 0.8 eV off."}, "notes": ["Charges from +2 to 0 were calculated, in a supercell of 66 atoms whose images lie 10.3 Å apart. There, at one mean-value k-point, away from Γ, VASP relaxed six defect structures with PBEsol, and then, with r²SCAN, the best at each charge that the defect held. A relaxation stops, often at its first step in the second functional, once it is predicted to gain under 4 meV more in the first or 8 meV in the second, and that gain is counted. One that runs out of steps may have up to 50 meV left. The size correction (after Kumagai and Oba) uses a static permittivity of 15 to 22 by axis.", "In such a compound of Ta, HSE06's gap may be too wide as well as too narrow, and the levels' depths err with it. The edges' error also passes into the formation energies of charged states, and of those with a shallow or localised carrier.", "The remaining notes are on the crystal's structure and ground state.", "In a wide-gap oxide of Ti, V, Nb, Ta, Mo or W, the gap in r²SCAN is typically 0 to 15% below the measured edge of absorption, by our tests."], "caution": "Some of these results are doubtful; see the notes after them.", "values": {"host_band_gap_eV": 4.92, "stable_charges": [2, 1, 0], "further_charges_may_be_stable": true, "transition_levels": [{"charges": "+2/+1", "above_valence_band_eV": 3.06, "below_conduction_band_eV": 1.86}, {"charges": "+1/0", "above_valence_band_eV": 4.14, "below_conduction_band_eV": 0.78}], "formation_energy_with_fermi_level_at_valence_band_top_eV": {"+2": -5.94, "+1": -2.88, "0": 1.26}, "formation_energy_with_fermi_level_in_mid_gap_eV": -1.02, "growth_for_these_energies": {"favours_the_defect": "most", "chemical_potentials_from_elements_at_0_K_eV": {"O": -5.4}, "in_equilibrium_with": ["elemental Ta", "solid BaO from the Materials Project", "solid NaBa₂O from the Materials Project"]}, "opposite_growth": {"chemical_potentials_from_elements_at_0_K_eV": {"O": -1.1}, "in_equilibrium_with": ["O₂ gas at 1000 K and 1 bar"], "adds_to_formation_energy_eV": 4.3}, "unpaired_electrons": {"+2": 0, "+1": 1, "0": 0}, "capture_of_a_carrier": {"charge_before": 1, "captures": "hole", "zero_phonon_line_eV": 3.06, "relaxation_energy_eV": 0.83, "mean_phonon_energy_meV": 48, "huang_rhys_factor": 17.3, "classical_barrier_to_nonradiative_capture_eV": 1.51, "emission_peak_if_radiative_eV": 2.24, "emission_width_at_300_K_eV": 0.55}}, "structure": {"cell": {"a": 10.296, "c": 11.936}, "sites": [["Na", "6a", 0, 0, 0.25], ["Ba", "18e", 0.3513, 0, 0.25], ["Ta", "6b", 0, 0, 0], ["O", "36f", 0.0202, 0.1683, 0.4021]], "relaxed_in": "r²SCAN", "starting_structure": "a calculated one from the Materials Project"}, "ground_state": {"method": "r²SCAN", "program": "our DFT code", "energy_above_hull_meV_per_atom": 0, "magnetic_order": "none"}, "notes_on_the_results": {"notes": ["Aligned by the mean electrostatic potential, HSE06's valence-band top lies 0.72 eV below r²SCAN's, and its conduction-band bottom 0.35 eV above r²SCAN's, whose gap is 3.85 eV with the supercell's settings. These values leave out spin–orbit coupling, which hardly changes the ground state's gap. Unless it is said below, a deep level stays put while those edges move, so its depth changes by that edge's shift.", "At a charge of +2, its nearest Ta (at first 2.01 Å away) moves about 0.2 Å outwards, and its nearest Na (at first 2.45 Å away) moves about 0.15 Å outwards. At a charge of +1, with one unpaired electron and 57% of the atoms' spin on one Ta and three Ba, its nearest Ta (at first 2.01 Å away) moves about 0.15 Å outwards, and its nearest Na (at first 2.45 Å away) moves about 0.1 Å outwards. At a charge of 0, its nearest Ta (at first 2.01 Å away) moves about 0.1 Å outwards, and its nearest Na (at first 2.45 Å away) moves about 0.05 Å outwards.", "At a charge of +1 the defect can capture a hole from the valence-band top, which frees 3.06 eV. The atoms then move, by 2.3 amu^½ Å in mass-weighted distance, and give 0.83 eV to phonons, so the emission peaks at 2.24 eV. Of that relaxation, 0.31 eV is the correction for the cell's size, mostly for the ions' polarisation beyond it. The motion and its forces are only those within the cell. By the forces that set off that motion, the phonons' mean energy is 48 meV, and so the Huang–Rhys factor is 17. That makes the band 0.47 eV wide at half its height in the cold, and 0.55 eV at 300 K. The two states' parabolas cross 1.5 eV up, which is the classical barrier to capture without light. Any error in HSE06's gap passes into these energies. Stiff modes rule the phonons' mean energy, so the Huang–Rhys factor is a lower bound. The hole is taken from its band's edge, though by this method it first traps itself in this crystal, by 0.68 eV, which would lower the zero-phonon line by as much. In our tests in GaN, this method's emission peaks were 0.15 to 0.9 eV too low.", "No run was made at a negative charge, since the search stops where PBEsol shows no level of the defect's own for more electrons, so such a state isn't ruled out.", "O₂ is taken as no richer than at 1000 K and 1 bar, and all else is at 0 K. With the Fermi level less than 2.97 eV above the valence-band top its energy is below zero, so it would form until it had pushed the Fermi level back."]}, "run_times": {"this_property": ["Our DFT code, r²SCAN single point (22 atoms, 32 k-points): 14 s on 4 vCPUs (Intel Xeon).", "Our DFT code, HSE06 single point with band energies (22 atoms, 3×3×3 k-mesh, bands at 1 k-point): 92 s on 16 vCPUs (Intel Xeon).", "Our DFT code, r²SCAN single point with band energies (22 atoms, 54 k-points, bands at 4 k-points): 16 s on 4 vCPUs (Intel Xeon).", "Our DFT code, r²SCAN DFPT Γ-point phonons, permittivity and Born charges with their ground state (22 atoms, 32 k-points, further k-points of its own for the field's response): 48 s on 16 vCPUs (AMD EPYC).", "pydefect, finite-size charge corrections, 8 runs: 2 to 7 s each on 4 vCPUs, summing to 22 s.", "Its runs, timed or not, include those on the perfect crystal, and any on an element, but not those behind its hull of competing phases."]}}